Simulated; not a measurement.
{"material": "amorphous SiO₂/largely crystalline HfO₂ with an oxide layer of 75% Sr and 25% Ga", "family": "dipole layers between amorphous silica and largely crystalline hafnia", "design": {"dopant": "Sr", "codopant": "Ga", "share": 25}, "added_cations_1e14_per_cm2": {"Ga": 1.81, "Sr": 5.44}, "method": "Learned potentials made this structure. NEP89 quenched the two films, and PET-MAD relaxed them, and then, with every mass set to 25 u, melted the middle of the stack at 5000 K, held it at 3200 K for 4.5 ps, cooled it to 1400 K in 9 ps and then to 100 K, and relaxed it. r²SCAN at 500 eV (PAW, Γ point, dipole correction) then relaxed it for up to 12 steps, towards 0.12 eV/Å. Atoms tagged 0 stayed where the potentials put them, and those tagged 2 moved as one body. The undoped stacks' and crystalline oxides' values were calculated beforehand in the DFT code, with the same PAW files. A threshold shift is the vacuum step of a blank, which is the same stack with a layer of HfO₂, less this stack's.", "check_against_measurements": "This method missed its check: for six elements, differences between mean shifts were 0.32 V off, where 0.25 was allowed and predicting no change gives 0.44. That supports a large change's direction, and not its size. The other quantities are unchecked. No measured shift was compared for Ga. Measured with Sr alone, in other stacks: the most negative of five caps of unknown dose (Kirsch et al., Applied Physics Letters, 2008), whose shifts were 0.25 to 0.6 V in size (Sivasubramani et al., VLSI Symposium 2007).", "limits": "There is no silicon channel, gate metal or fixed charge, and the layer was put at the interface by hand. The potentials have no explicit long-range electrostatics. PET-MAD's energies favour large dipoles more than r²SCAN's do, so it probably exaggerates differences between layers. The slab's free faces can set its gap. The melt's height is fixed by an assumed volume for each oxide, which the added thickness mostly repeats.", "note": "This is one small glass. Its step scatters from glass to glass by 0.6 to 1.2 V, depending on the layer, so only the mean of many is a prediction. A state's shares are as the DFT code divides it among the atoms, and another division would give other shares.", "zero_of_the_shifts": "The blank only adds HfO₂ to HfO₂, which should shift nothing, yet its vacuum step lies 0.26 ± 0.05 V from that of the stack with no layer, for an unknown cause. So the zero of these shifts is unsure by about that much, and those from the blank were mostly more negative than the measured ones.", "threshold_shift_of_all_cells_V": {"mean": -0.777, "standard_error": 0.074, "cells": 128, "mean_from_the_stack_with_no_layer": -0.512}, "r2SCAN": {"vacuum_step_hafnia_less_silica_eV": -0.271, "slab_gap_eV": 3.795, "highest_filled_state_shares": {"O": 0.94, "Si": 0.0, "Hf": 0.05, "Sr": 0.01, "Ga": 0.0}, "lowest_empty_state_shares": {"O": 0.37, "Si": 0.0, "Hf": 0.49, "Sr": 0.14, "Ga": 0.0}, "threshold_shift_V": -0.745, "largest_force_left_eV_per_angstrom": 0.106, "dopants": {"Ga": {"effective_coordination_number": 3.95, "oxygen_bond_angstrom": 1.824, "share_of_its_oxygens_on_Si": 0.62, "share_of_its_oxygens_on_Hf": 0.38}, "Sr": {"effective_coordination_number": 6.36, "oxygen_bond_angstrom": 2.575, "share_of_its_oxygens_on_Si": 0.29, "share_of_its_oxygens_on_Hf": 0.74}}, "Si_O_Si_bridges": 44, "oxygens_on_one_Si": 8, "O_O_bonds": 0}, "structure_from_the_learned_potentials": {"cell_angstrom": [10.5, 10.5, 29.0], "elements": "O Si O O O Si Si Si Si O O Si O O O O Si O O O O O O Si O Si O O O O O Si O O O O Si O O Si O O Si O Si Si O O O Si Si Si Si O Si Si O Si O O O Si Si O O O O O O O O O O Hf O O O Hf Hf Hf O O O Hf O O O O Hf Hf Hf Hf O Hf Hf O O O O O Hf Hf O O O Hf Hf Hf O O O O O O O Hf O O O O O O O Hf O O Hf Hf Hf O O Hf O O O O Hf O O O O O O Hf O Sr Sr Ga Sr Sr O O O O Sr O O Sr O Ga O", "tags": "10011101111111000001100011010111011110101011100001010001110100000111000122221112212121111111212211222121222122221112111221121212211122112211221211111111111111111", "positions_angstrom": [[4.83, 10.117, 11.893], [4.524, 10.298, 5.82], [1.972, 4.996, 6.366], [3.242, 10.422, 9.821], [4.177, 4.038, 10.709], [1.422, 2.096, 12.056], [3.104, 3.962, 6.936], [1.353, 6.208, 13.477], [6.005, 9.274, 11.07], [0.807, 8.26, 10.354], [0.077, 5.208, 13.276], [0.861, 8.756, 11.882], [0.442, 1.282, 11.033], [8.867, 3.802, 11.014], [4.598, 0.019, 7.458], [3.506, 0.895, 5.157], [0.924, 6.164, 6.831], [7.426, 4.479, 6.213], [9.435, 8.549, 8.53], [2.487, 5.817, 12.348], [7.373, 9.806, 11.641], [1.912, 10.171, 6.761], [0.801, 6.593, 8.4], [9.848, 1.529, 6.164], [0.606, 7.61, 12.979], [9.491, 4.71, 14.37], [3.828, 8.836, 5.596], [8.638, 1.489, 12.193], [4.62, 3.964, 6.269], [1.679, 3.552, 11.396], [4.893, 6.222, 9.85], [10.354, 7.467, 9.34], [3.237, 8.404, 8.114], [6.513, 2.886, 12.321], [5.54, 5.622, 12.61], [1.798, 6.338, 15.018], [3.296, 10.452, 11.439], [7.57, 10.186, 7.413], [8.494, 3.666, 13.646], [2.565, 8.672, 6.64], [10.001, 9.666, 12.076], [9.697, 3.078, 6.571], [8.127, 3.037, 12.223], [6.05, 7.768, 11.646], [5.838, 6.247, 11.185], [2.15, 1.126, 6.04], [9.974, 0.565, 7.477], [9.91, 5.659, 6.447], [6.497, 2.114, 6.8], [4.663, 4.706, 9.292], [7.138, 0.727, 6.23], [9.522, 0.514, 11.232], [8.919, 4.444, 6.919], [8.658, 4.427, 8.537], [4.135, 9.626, 8.743], [8.577, 5.049, 10.023], [5.516, 9.221, 9.524], [3.025, 4.308, 11.895], [6.092, 4.233, 8.415], [2.313, 9.366, 12.108], [2.488, 2.455, 6.936], [8.942, 10.105, 8.295], [6.124, 3.7, 6.872], [1.508, 7.546, 6.157], [8.492, 1.073, 5.385], [7.198, 5.632, 10.583], [8.886, 0.268, 9.77], [9.506, 6.38, 10.204], [3.309, 4.565, 8.401], [6.03, 0.002, 5.284], [0.724, 1.404, 5.307], [2.887, 1.366, 12.004], [3.61, 2.672, 22.025], [5.36, 3.788, 22.307], [0.113, 5.199, 21.825], [5.353, 5.159, 23.776], [2.653, 5.226, 17.608], [7.606, 0.602, 19.362], [6.719, 7.907, 19.197], [7.113, 1.206, 23.416], [7.11, 10.449, 21.834], [8.644, 9.043, 20.136], [1.859, 10.409, 23.788], [6.296, 2.948, 16.656], [7.107, 7.923, 22.017], [5.66, 1.433, 20.055], [1.706, 2.522, 16.774], [2.78, 7.892, 17.365], [1.23, 6.619, 17.049], [4.331, 0.101, 19.748], [9.997, 5.747, 19.784], [2.76, 9.769, 16.714], [3.598, 5.199, 21.825], [8.495, 6.294, 16.903], [8.863, 3.787, 22.31], [8.856, 5.162, 23.777], [3.328, 0.664, 18.153], [8.362, 10.086, 17.598], [8.865, 10.41, 23.786], [5.36, 10.41, 23.79], [5.357, 9.04, 22.317], [2.815, 3.326, 18.172], [3.607, 10.448, 21.833], [8.592, 5.983, 14.856], [0.112, 2.672, 22.027], [3.603, 6.45, 23.41], [1.86, 3.79, 22.313], [0.082, 9.734, 19.65], [0.112, 10.45, 21.829], [0.106, 7.924, 22.02], [5.364, 2.352, 23.836], [1.852, 7.603, 23.84], [8.276, 6.536, 19.147], [1.977, 9.323, 20.261], [4.818, 3.441, 17.871], [3.611, 1.203, 23.416], [9.035, 4.006, 20.176], [5.145, 8.789, 20.301], [10.02, 7.659, 16.511], [1.863, 2.352, 23.843], [5.358, 7.6, 23.838], [3.638, 3.629, 13.212], [6.066, 9.878, 18.467], [7.105, 6.453, 23.406], [10.162, 5.286, 17.812], [7.103, 5.198, 21.821], [6.606, 9.734, 16.436], [8.858, 9.04, 22.313], [0.112, 1.201, 23.417], [0.708, 9.909, 17.806], [5.459, 6.44, 19.015], [9.927, 9.844, 16.182], [7.114, 2.673, 22.022], [8.853, 7.602, 23.837], [8.017, 9.408, 14.965], [1.924, 3.648, 19.898], [1.856, 9.04, 22.313], [3.606, 7.923, 22.026], [5.664, 4.076, 15.141], [1.351, 9.86, 15.361], [1.857, 5.16, 23.787], [8.861, 2.353, 23.843], [6.934, 7.649, 17.103], [0.106, 6.454, 23.41], [4.645, 9.375, 15.967], [6.756, 4.348, 19.448], [4.738, 6.16, 16.559], [5.405, 3.987, 13.373], [8.392, 7.873, 13.119], [6.554, 0.68, 13.463], [7.481, 2.208, 18.213], [0.824, 7.107, 19.148], [9.571, 0.967, 19.614], [6.314, 1.146, 15.801], [3.2, 6.937, 19.782], [9.787, 1.277, 15.893], [0.866, 2.136, 13.536], [9.871, 2.765, 18.018], [7.398, 4.642, 17.114], [0.623, 2.357, 15.291], [10.226, 3.98, 15.576]]}, "structure_after_r2SCAN": {"cell_angstrom": [10.5, 10.5, 29.0], "elements": "O Si O O O Si Si Si Si O O Si O O O O Si O O O O O O Si O Si O O O O O Si O O O O Si O O Si O O Si O Si Si O O O Si Si Si Si O Si Si O Si O O O Si Si O O O O O O O O O O Hf O O O Hf Hf Hf O O O Hf O O O O Hf Hf Hf Hf O Hf Hf O O O O O Hf Hf O O O Hf Hf Hf O O O O O O O Hf O O O O O O O Hf O O Hf Hf Hf O O Hf O O O O Hf O O O O O O Hf O Sr Sr Ga Sr Sr O O O O Sr O O Sr O Ga O", "tags": "10011101111111000001100011010111011110101011100001010001110100000111000122221112212121111111212211222121222122221112111221121212211122112211221211111111111111111", "positions_angstrom": [[4.868, 10.086, 11.884], [4.524, 10.298, 5.82], [1.972, 4.996, 6.366], [3.256, 10.429, 9.819], [4.218, 3.994, 10.696], [1.463, 2.061, 12.021], [3.104, 3.962, 6.936], [1.407, 6.155, 13.441], [6.03, 9.238, 11.053], [0.822, 8.235, 10.355], [0.137, 5.155, 13.216], [0.899, 8.727, 11.886], [0.496, 1.249, 10.98], [8.921, 3.774, 10.988], [4.598, 0.019, 7.458], [3.506, 0.895, 5.157], [0.924, 6.164, 6.831], [7.426, 4.479, 6.213], [9.435, 8.549, 8.53], [2.537, 5.791, 12.296], [7.414, 9.755, 11.598], [1.912, 10.171, 6.761], [0.801, 6.593, 8.4], [9.848, 1.529, 6.164], [0.655, 7.569, 12.968], [9.57, 4.644, 14.329], [3.828, 8.836, 5.596], [8.687, 1.458, 12.161], [4.62, 3.964, 6.269], [1.726, 3.516, 11.366], [4.9, 6.201, 9.866], [10.351, 7.465, 9.345], [3.237, 8.404, 8.114], [6.556, 2.842, 12.279], [5.573, 5.593, 12.643], [1.87, 6.233, 14.971], [3.337, 10.429, 11.44], [7.57, 10.186, 7.413], [8.54, 3.632, 13.606], [2.565, 8.672, 6.64], [10.049, 9.651, 12.069], [9.697, 3.078, 6.571], [8.166, 3.002, 12.191], [6.069, 7.734, 11.627], [5.848, 6.207, 11.206], [2.15, 1.126, 6.04], [9.974, 0.565, 7.477], [9.91, 5.659, 6.447], [6.497, 2.114, 6.8], [4.67, 4.692, 9.292], [7.138, 0.727, 6.23], [9.58, 0.492, 11.212], [8.919, 4.444, 6.919], [8.658, 4.427, 8.537], [4.135, 9.626, 8.743], [8.584, 5.029, 10.029], [5.514, 9.194, 9.509], [3.064, 4.274, 11.88], [6.092, 4.233, 8.415], [2.36, 9.328, 12.089], [2.488, 2.455, 6.936], [8.942, 10.105, 8.295], [6.124, 3.7, 6.872], [1.508, 7.546, 6.157], [8.492, 1.073, 5.385], [7.193, 5.556, 10.608], [8.904, 0.27, 9.761], [9.478, 6.388, 10.194], [3.309, 4.565, 8.401], [6.03, 0.002, 5.284], [0.724, 1.404, 5.307], [2.932, 1.344, 11.998], [3.738, 2.391, 21.974], [5.488, 3.507, 22.255], [0.241, 4.918, 21.773], [5.481, 4.878, 23.724], [2.755, 5.029, 17.566], [7.695, 0.426, 19.355], [6.826, 7.724, 19.142], [7.24, 0.924, 23.364], [7.238, 10.168, 21.783], [8.774, 8.811, 20.077], [1.986, 10.128, 23.736], [6.399, 2.79, 16.644], [7.235, 7.642, 21.966], [5.734, 1.215, 20.073], [1.778, 2.356, 16.71], [2.849, 7.744, 17.313], [1.329, 6.427, 17.037], [4.428, -0.113, 19.71], [10.098, 5.551, 19.762], [2.827, 9.628, 16.682], [3.726, 4.918, 21.773], [8.607, 6.137, 16.893], [8.991, 3.506, 22.258], [8.984, 4.881, 23.725], [3.43, 0.524, 18.122], [8.453, 9.935, 17.571], [8.993, 10.129, 23.735], [5.488, 10.129, 23.738], [5.485, 8.759, 22.265], [2.925, 3.106, 18.112], [3.735, 10.167, 21.781], [8.688, 5.922, 14.825], [0.24, 2.391, 21.976], [3.731, 6.169, 23.359], [1.988, 3.509, 22.262], [0.19, 9.551, 19.625], [0.239, 10.169, 21.777], [0.234, 7.643, 21.968], [5.492, 2.071, 23.784], [1.98, 7.322, 23.788], [8.374, 6.341, 19.116], [2.098, 9.091, 20.201], [4.926, 3.272, 17.854], [3.739, 0.922, 23.364], [9.151, 3.797, 20.115], [5.249, 8.551, 20.247], [10.124, 7.52, 16.542], [1.99, 2.071, 23.792], [5.486, 7.319, 23.786], [3.672, 3.601, 13.196], [6.162, 9.707, 18.441], [7.233, 6.172, 23.354], [10.258, 5.108, 17.792], [7.23, 4.917, 21.769], [6.693, 9.584, 16.41], [8.986, 8.759, 22.261], [0.24, 0.92, 23.365], [0.811, 9.823, 17.781], [5.581, 6.247, 18.917], [10.021, 9.709, 16.163], [7.242, 2.392, 21.971], [8.981, 7.321, 23.785], [8.1, 9.288, 14.922], [2.061, 3.392, 19.842], [1.984, 8.759, 22.262], [3.733, 7.642, 21.974], [5.723, 3.903, 15.121], [1.427, 9.713, 15.317], [1.984, 4.879, 23.735], [8.989, 2.072, 23.791], [7.048, 7.494, 17.053], [0.234, 6.173, 23.358], [4.729, 9.241, 15.94], [6.878, 4.186, 19.4], [4.819, 6.007, 16.491], [5.449, 3.925, 13.358], [8.436, 7.784, 13.098], [6.665, 0.619, 13.466], [7.555, 2.039, 18.213], [0.951, 6.881, 19.124], [9.653, 0.78, 19.618], [6.433, 0.999, 15.784], [3.332, 6.708, 19.735], [9.844, 1.143, 15.843], [0.876, 2.059, 13.482], [9.966, 2.57, 18.022], [7.536, 4.459, 17.039], [0.666, 2.244, 15.252], [10.311, 3.893, 15.513]]}, "run_times": ["melt and quench of 2 cells with the learned potential PET-MAD, 64 runs (161 atoms): 2,079 to 7,228 s each on 4 vCPUs (AMD EPYC, Intel Xeon).", "r²SCAN relaxation, 128 runs (161 atoms): 100 to 903 s each on 16 vCPUs (AMD EPYC, Intel Xeon).", "HSE06 single point, 4 runs (161 atoms): 386 to 603 s each on 16 vCPUs (AMD EPYC)."]}